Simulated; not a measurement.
{"guest": "C", "face": "RhAl(110)", "about": "C on the face and between the atoms under it. That bears on whether it gathers at the face of a growing film of RhAl, or is buried in it. The face was cut from the crystal with a = 2.99 Å, with Al and Rh outermost.", "coverage": "1 C atom in the cell, or 1.3 on each nm²", "method": "Plane-wave PAW DFT in VASP 6.6.1, with its usual datasets at 450 eV. rev-vdW-DF2 made the structures, from the proposals of the learned potential PET-MAD. RPBE, BEEF-vdW and r²SCAN+rVV10 are single points on those, with all lengths scaled to each one's own lattice. The face is an ideal one, in a small cell with no other defect, and energies are electronic unless they say otherwise. The slab is Al36Rh36, 10.7 Å thick with its lowest 24 atoms held, in a cell of 0.76 nm² by 24.1 Å. Its k-mesh is 3×3 for structures and 4×4 shifted for energies, which are extrapolated from a Gaussian smearing of 0.2 eV, and have a dipole correction. The slab's runs have no spin, and each state was tested for a magnet from one start in rev-vdW-DF2. Against rev-vdW-DF2's, lengths are +1.1% in RPBE, +0.7% in BEEF-vdW, -0.5% in r²SCAN+rVV10. A depth is measured from the surface that a ball of radius 4 Å traces as it rolls over the film's nuclei. An atom is on the face where that is negative, shallow down to 2.15 Å, and deep from there to 4.3 Å.", "search": "PET-MAD relaxed 139 starts of the atom, on the face and under it, and found 13 minima that leave the other atoms on their sites. DFT relaxed the lowest few of each zone, and also started in up to three shallow holes where PET-MAD has no minimum. A zone's state is the lowest that ended there. Any structure in which whole planes of the film had slid was set aside, even if lower, since these values are for the unfaulted film. PET-MAD then tried 31 bands between near minima, and 48 pushes of the atom. A top is the highest saddle that DFT converged on the lowest route that was found between two states, and was followed down on both sides. A route may begin at any site on the face whose depth is less than −0.8 Å, since moves along the face are taken to be easier. A lower state or route may exist, and a hop this near the face needn't have the bulk's barrier. Last, as a test, each buried state with a film atom over 0.6 Å off its clean site was shaken at random, by about 0.08 Å an atom, and relaxed again. One such shake can miss an unstable state.", "known_errors": ["Our check against measurements, mostly quoted ones, had only lone atoms in pure metals, with no halogen and only two on a lattice site. It added the interstitials' zero-point energies. For the deepest H's energy against the enthalpy of solution in the bulk, in 14 cases (H), rev-vdW-DF2 was off by a mean 0.11 eV (24% of their mean size), and by 21% in the changes between them, which met our mark. The first figure is 42% in RPBE, 52% in BEEF-vdW and 23% in r²SCAN+rVV10. For the face's state against the deepest, beside the enthalpy of segregation, in 15 cases (C, S, Si and H), rev-vdW-DF2 was off by a mean 0.29 eV (23% of their mean size), and by 56% in the changes between them, which missed our mark. The first figure is 25% in RPBE, 25% in BEEF-vdW and 30% in r²SCAN+rVV10. Those on a lattice site were off by 0.70 eV (50%) and 0.75 eV (79%), against measurements that we had marked beforehand as weak.", "For the barriers against measured ones, most of which are of diffusion in the bulk and were set beside the inner hop's, in 15 cases (C, H, N and O), rev-vdW-DF2 was off by a mean 0.24 eV (18% of their mean size), and by 34% in the changes between them, which missed our mark. The first figure is 17% in RPBE, 19% in BEEF-vdW and 19% in r²SCAN+rVV10.", "In random samples, the differences between a case's states and tops moved by a mean 0.01 eV (1% of their mean size) and at most 0.10 eV, in 174 cases, with two more k-points each way in rev-vdW-DF2. Lone atoms' formation energies then moved by a mean 0.01 eV (1% of their mean size) and at most 0.14 eV, in 171 cases. The Bader charges' grid wasn't tested.", "Our DFT code, a second code with its own datasets, differed on the energies between states and tops by a mean 0.02 eV (1% of their mean size) and at most 0.14 eV, in 122 cases, and in r²SCAN+rVV10 by a mean 0.02 eV (1% of their mean size) and at most 0.15 eV, in 122 cases. It didn't repeat the formation energies.", "On lattice sites, a larger slab moved those differences in rev-vdW-DF2 by a mean 0.11 eV (13% of their mean size) and at most 0.53 eV, in 18 cases, and the formation energies by a mean 0.09 eV (5% of their mean size) and at most 0.59 eV, in 20 cases.", "Between the atoms, a larger slab moved those differences in rev-vdW-DF2 by a mean 0.08 eV (4% of their mean size) and at most 0.37 eV, in 9 cases, and the formation energies by a mean 0.05 eV (4% of their mean size) and at most 0.20 eV, in 9 cases.", "With three times the starts, on the same potential, 1 of 119 states and 1 of 15 tops were new or over 0.05 eV lower."], "states": {"on the face": {"formation_energy_eV": {"from": "CH4 less 2 H2, in the gas", "rev-vdW-DF2": 3.01, "RPBE": 3.3, "BEEF-vdW": 3.2, "r²SCAN+rVV10": 3.21, "range": "0.29 eV, 9% of their mean size", "signs": "agree"}, "in_rev-vdW-DF2": {"depth_Å": -1.42, "height_over_the_clean_face's_outermost_atoms_Å": 1.03, "nearest_neighbours_Å": {"Rh": [1.86, 1.86]}, "bader_charge_e": -0.69, "largest_move_of_a_film_atom_Å": 0.13, "strain_energy_of_the_film_without_its_guests_on_the_structures_mesh_eV": 0.38, "wavenumbers_cm-1": "140 587 623", "it_and_its_neighbours_Å": "C 0.00 0.00 1.03; Rh 0.49 -1.39 -0.10; Rh -0.50 1.39 -0.10"}}, "shallow": {"formation_energy_eV": {"from": "CH4 less 2 H2, in the gas", "rev-vdW-DF2": 3.75, "RPBE": 4.24, "BEEF-vdW": 4.04, "r²SCAN+rVV10": 4.21, "range": "0.49 eV, 12% of their mean size", "signs": "agree"}, "energy_over_that_on_the_face_eV": {"rev-vdW-DF2": 0.74, "RPBE": 0.94, "BEEF-vdW": 0.84, "r²SCAN+rVV10": 1.0, "range": "0.26 eV, 30% of their mean size", "signs": "agree"}, "in_rev-vdW-DF2": {"depth_Å": 0.62, "height_over_the_clean_face's_outermost_atoms_Å": -0.81, "nearest_neighbours_Å": {"Al": [1.98, 2.05], "Rh": [2.04, 2.04, 2.18, 2.19]}, "bader_charge_e": -1.34, "largest_move_of_a_film_atom_Å": 0.83, "strain_energy_of_the_film_without_its_guests_on_the_structures_mesh_eV": 1.15, "wavenumbers_cm-1": "430 491 612", "it_and_its_neighbours_Å": "C 0.00 0.00 -0.81; Al -1.25 -0.44 0.66; Rh 1.68 -0.99 -0.21; Rh 0.67 1.83 -0.21; Al 1.30 0.47 -2.32; Rh -0.32 -1.66 -2.19; Rh -1.29 1.09 -2.19"}}, "deep": {"formation_energy_eV": {"from": "CH4 less 2 H2, in the gas", "rev-vdW-DF2": 4.72, "RPBE": 5.11, "BEEF-vdW": 4.9, "r²SCAN+rVV10": 5.27, "range": "0.55 eV, 11% of their mean size", "signs": "agree"}, "energy_over_that_on_the_face_eV": {"rev-vdW-DF2": 1.72, "RPBE": 1.81, "BEEF-vdW": 1.7, "r²SCAN+rVV10": 2.06, "range": "0.36 eV, 20% of their mean size", "signs": "agree"}, "in_rev-vdW-DF2": {"depth_Å": 2.92, "height_over_the_clean_face's_outermost_atoms_Å": -3.18, "nearest_neighbours_Å": {"Al": [1.89, 1.89], "Rh": [2.09, 2.1, 2.13, 2.13]}, "bader_charge_e": -1.53, "largest_move_of_a_film_atom_Å": 0.53, "strain_energy_of_the_film_without_its_guests_on_the_structures_mesh_eV": 1.27, "wavenumbers_cm-1": "522 540 793", "it_and_its_neighbours_Å": "C 0.00 0.00 -3.18; Al 1.27 0.45 -4.51; Al -1.21 -0.43 -1.79; Rh 0.48 1.78 -2.19; Rh 1.50 -1.08 -2.19; Rh -0.43 -1.76 -4.30; Rh -1.44 1.09 -4.30"}}}, "barriers": {"rates": "By transition-state theory for one atom, at kT/h over the highest in free energy of the top and the two states, with no tunnelling or count of equivalent paths. Only that atom vibrates, harmonically and as in rev-vdW-DF2, with modes under 50 cm⁻¹ raised to that. At a top it has the two modes across its own motion.", "°C": [200, 300, 400], "from the face to the shallow state": {"route": "PET-MAD's route has 1 saddle. DFT tried the tops of 3 routes.", "inward": {"barrier_eV": {"rev-vdW-DF2": 1.0, "RPBE": 1.16, "BEEF-vdW": 1.07, "r²SCAN+rVV10": 1.28, "range": "0.28 eV, 25% of their mean size"}, "rev-vdW-DF2_zero_point_change_to_the_top_eV": -0.01, "rev-vdW-DF2_prefactor_at_300_°C_per_s": "3.7e+12", "log10_rate_constant_per_s": {"rev-vdW-DF2": [2.0, 3.9, 5.2], "RPBE": [0.3, 2.4, 4.0], "BEEF-vdW": [1.2, 3.2, 4.6], "r²SCAN+rVV10": [-1.0, 1.4, 3.1], "range": [3.0, 2.5, 2.1]}}, "outward": {"barrier_eV": {"rev-vdW-DF2": 0.26, "RPBE": 0.22, "BEEF-vdW": 0.23, "r²SCAN+rVV10": 0.28, "range": "0.06 eV, 24% of their mean size"}, "rev-vdW-DF2_zero_point_change_to_the_top_eV": -0.02, "rev-vdW-DF2_prefactor_at_300_°C_per_s": "7.5e+12", "log10_rate_constant_per_s": {"rev-vdW-DF2": [10.3, 10.8, 11.1], "RPBE": [10.7, 11.1, 11.4], "BEEF-vdW": [10.6, 11.0, 11.3], "r²SCAN+rVV10": [10.1, 10.6, 11.0], "range": [0.6, 0.5, 0.4]}}, "top_in_rev-vdW-DF2": {"depth_Å": -0.13, "height_over_the_clean_face's_outermost_atoms_Å": -0.12, "nearest_neighbours_Å": {"Rh": [1.94, 1.94], "Al": [1.94]}, "bader_charge_e": -1.04, "largest_move_of_a_film_atom_Å": 1.13, "strain_energy_of_the_film_without_its_guests_on_the_structures_mesh_eV": 1.58, "wavenumbers_cm-1": "496 678", "it_and_its_neighbours_Å": "C 0.00 0.00 -0.12; Rh 1.67 -0.98 -0.21; Al -1.58 -0.53 0.86; Rh 0.65 1.83 -0.22"}, "minima_on_its_two_sides_in_rev-vdW-DF2": {"outer": {"is": "on the face", "depth_Å": -1.42, "eV_against_the_top_on_the_structures_mesh": -1.02}, "inner": {"is": "shallow", "depth_Å": 0.62, "eV_against_the_top_on_the_structures_mesh": -0.29}}}, "from the shallow state to the deep state": {"route": "PET-MAD's route has 4 saddles, of which DFT tried the highest 3. DFT tried the tops of 2 routes.", "inward": {"no_single_barrier_or_rate": "In rev-vdW-DF2 on the structures' mesh, the route passes a minimum 0.67 eV under this state, at a depth of -0.8 Å, from which it has to climb 2.49 eV. That minimum would hold the atom, and the top's height wouldn't give the time that this way takes.", "top_over_this_state_eV": {"rev-vdW-DF2": 1.78, "RPBE": 1.6, "BEEF-vdW": 1.61, "r²SCAN+rVV10": 1.9, "range": "0.30 eV, 17% of their mean size"}}, "outward": {"no_single_barrier_or_rate": "In rev-vdW-DF2 on the structures' mesh, the route passes a minimum 1.66 eV under this state, at a depth of -0.8 Å, from which it has to climb 1.23 eV. That minimum would hold the atom, and the top's height wouldn't give the time that this way takes.", "top_over_this_state_eV": {"rev-vdW-DF2": 0.8, "RPBE": 0.73, "BEEF-vdW": 0.75, "r²SCAN+rVV10": 0.84, "range": "0.11 eV, 14% of their mean size"}}, "top_in_rev-vdW-DF2": {"depth_Å": 2.94, "height_over_the_clean_face's_outermost_atoms_Å": -3.13, "nearest_neighbours_Å": {"Rh": [1.92, 1.95], "Al": [1.96, 1.98]}, "bader_charge_e": -1.56, "largest_move_of_a_film_atom_Å": 0.49, "strain_energy_of_the_film_without_its_guests_on_the_structures_mesh_eV": 1.64, "wavenumbers_cm-1": "493 766", "it_and_its_neighbours_Å": "C 0.00 0.00 -3.13; Rh 1.45 -0.15 -1.88; Rh -0.99 -0.96 -4.51; Al -1.44 0.50 -1.90; Al 0.75 1.30 -4.42"}, "minima_on_its_two_sides_in_rev-vdW-DF2": {"outer": {"is": "deep", "depth_Å": 2.95, "eV_against_the_top_on_the_structures_mesh": -0.2}, "inner": {"is": "deep", "depth_Å": 2.94, "eV_against_the_top_on_the_structures_mesh": -0.83}}}}, "doubts": ["Some of these results are doubtful; see the notes after them."], "notes_on_the_results": {"doubts": ["The top before the shallow state may be too high, as another route couldn't be settled in DFT. Its proposed saddle didn't converge."]}, "run_times": ["rev-vdW-DF2 single points on a crystal at several volumes in VASP (2 atoms): 419 s on 16 vCPUs (AMD EPYC).", "RPBE single points on a crystal at several volumes in VASP (2 atoms): 27 s on 16 vCPUs (AMD EPYC).", "BEEF-vdW single points on a crystal at several volumes in VASP (2 atoms): 402 s on 16 vCPUs (AMD EPYC).", "r²SCAN+rVV10 single points on a crystal at several volumes in VASP (2 atoms): 111 s on 16 vCPUs (AMD EPYC).", "a search with the learned potential PET-MAD, 6 runs (72 to 73 atoms): 16 to 1,165 s each on 16 vCPUs (AMD EPYC, Intel Xeon).", "rev-vdW-DF2 relaxation of a slab in VASP, with the learned potential PET-MAD choosing the steps, 15 runs (72 to 73 atoms): 532 to 2,364 s each on 16 vCPUs (AMD EPYC, Intel Xeon).", "rev-vdW-DF2 single point on a slab in VASP, with Bader's charges by critic2, 7 runs (72 to 73 atoms): 408 to 1,090 s each on 16 vCPUs (AMD EPYC, Intel Xeon).", "RPBE, BEEF-vdW and r²SCAN+rVV10 single points on a slab in VASP, 6 runs (72 to 73 atoms): 2,399 to 5,157 s each on 16 vCPUs (AMD EPYC, Intel Xeon).", "rev-vdW-DF2 test for spin in VASP (72 atoms): 9,857 s on 16 vCPUs (AMD EPYC).", "rev-vdW-DF2 test for spin, force constants of a guest, and single point without it in VASP, 5 runs (73 atoms): 2,514 to 12,341 s each on 16 vCPUs (AMD EPYC, Intel Xeon).", "rev-vdW-DF2 search for a saddle in VASP, with the learned potential PET-MAD choosing the steps, 7 runs (73 atoms): 1,873 to 3,195 s each on 16 vCPUs (AMD EPYC, Intel Xeon).", "rev-vdW-DF2 relaxations from a saddle's two sides in VASP, with the learned potential PET-MAD choosing the steps, 2 runs (73 atoms): 2,573 to 2,704 s each on 16 vCPUs (AMD EPYC, Intel Xeon).", "rev-vdW-DF2 relaxation of a molecule, and its single points in four functionals, in VASP, 2 runs (2 to 5 atoms): 132 to 153 s each on 16 vCPUs (AMD EPYC)."]}